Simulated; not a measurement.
{"formula": "K2HgSn", "space_group": "Cmcm", "property": "spin–orbit splittings at the band edges", "method": {"name": "r²SCAN with spin–orbit coupling", "program": "dft", "known_error": "In our tests on 11 semiconductors with no atom heavier than tellurium, r²SCAN's split-off energies were typically 5% under the measured ones (in Carrier and Wei, arXiv:cond-mat/0403409), while its gaps are usually too narrow, and its spin splittings have had only one test against measurement (Sakano et al., arXiv:1205.3005)."}, "notes": ["The bands, and so the gap, were made self-consistent with spin–orbit coupling, with no atom moved.", "The crystal has an inversion, which with time reversal keeps every level twofold, so no band's spins are split.", "Coordinates of k are in the reciprocal axes of the conventional cell."], "caution": "The crystal's structure or ground state is in some doubt; see the notes after the results.", "structure": {"cell": {"a": 10.872, "b": 8.327, "c": 6.649}, "sites": [["K", "8g", 0.1717, 0.3472, 0.25], ["Hg", "4a", 0, 0, 0], ["Sn", "4c", 0, 0.7328, 0.25]], "relaxed_in": "r²SCAN", "starting_structure": "a calculated one from the Alexandria database"}, "values": {"r²SCAN_gap_without_the_coupling_eV": 0.14, "r²SCAN_gap_with_the_coupling_eV": 0.13, "valence_top_at": "zone-boundary point k = (1, 0, 0)", "conduction_bottom_at": "Γ", "valence_spin_splitting_meV": 0, "valence_spin_splitting_coefficient_α_eV_Å": 0, "conduction_spin_splitting_meV": 0, "conduction_spin_splitting_coefficient_α_eV_Å": 0}, "ground_state": {"method": "r²SCAN", "program": "dft", "energy_above_hull_meV_per_atom": 0, "magnetic_order": "none"}, "notes_on_the_results": {"notes": ["Without the coupling, neither edge is a threefold level that lies clear of the other bands, so no split-off energy is given.", "The remaining notes are on the crystal's structure and ground state.", "In r²SCAN, a gap as narrow as this crystal's is often half the real one, or less."]}, "run_times": {"this_property": ["r²SCAN+SOC single point with band energies (8 atoms, 60 k-points, with a search for the band edges over many further k-points): 16 s on 16 vCPUs (AMD EPYC)."]}}